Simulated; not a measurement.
{"formula": "KCuScF6", "space_group": "C2", "property": "Bader charges", "method": {"name": "r²SCAN+U (U = 3 eV on Cu), with Bader's analysis of the density", "program": "our DFT code", "known_error": "In our tests on over 100 crystals, our DFT code's and VASP's mean charges of an element differed by 0.01 e in the median, and by about 0.3 e at most, in perchlorates, where our DFT code's match a calculation with all the electrons."}, "notes": ["A Bader charge is not an oxidation state: in a salt it's usually smaller, and in an alloy it also counts how the atoms share the space.", "Our own script averages the atoms' charges, and gives any maximum of the density on a bond between two like atoms of a non-metal or metalloid to those atoms.", "The remaining notes are on the crystal's structure and ground state.", "In our tests on five chlorides and bromides, the gap in r²SCAN with a U was up to 1.5 eV too narrow. We have tested no fluoride, whose gap may be several eV too narrow.", "r²SCAN+U can choose the wrong magnetic order, or give one to a crystal that really has none."], "caution": "The crystal's structure or ground state is in some doubt; see the notes after the results.", "structure": {"cell": {"a": 5.568, "b": 9.152, "c": 5.655, "beta": 92.13}, "sites": [["K", "2a", 0, 0, 0], ["Cu", "2b", 0, 0.3238, 0.5], ["Sc", "2b", 0, 0.6621, 0.5], ["F", "4c", 0.1259, 0.4831, 0.6902], ["F", "4c", 0.17, 0.7965, 0.7189], ["F", "4c", 0.1859, 0.1781, 0.6763]], "relaxed_in": "r²SCAN+U (U = 3 eV on Cu)", "starting_structure": "a calculated one from the Alexandria database"}, "values": {"mean_charges_e": {"K": 0.92, "Cu": 1.44, "Sc": 2.24, "F": -0.77}, "mean_basin_volumes_Å3": {"K": 20.6, "Cu": 9.2, "Sc": 8.2, "F": 16.6}}, "ground_state": {"method": "r²SCAN+U", "program": "our DFT code", "energy_above_hull_meV_per_atom": 48, "magnetic_order": "ferromagnetic", "kind_of_order_is_decided_in_this_method": false}, "notes_on_the_results": {"notes": ["The basins leave out 4% of the cell, where the density is under 0.001 electrons per bohr³.", "The remaining notes are on the crystal's structure and ground state.", "The magnetic order is undecided, since the lowest states are too close to rank with confidence."]}, "run_times": {"this_property": ["Our DFT code, r²SCAN+U single point with Bader charges (9 atoms, 256 k-points, spin-polarised): 32 s on 16 vCPUs (Intel Xeon)."]}}